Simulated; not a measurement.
{"formula": "CaHf2P3", "space_group": "P-3m1", "property": "Bader charges", "method": {"name": "r²SCAN, with Bader's analysis of the density", "program": "our DFT code", "known_error": "In our tests on over 100 crystals, our DFT code's and VASP's mean charges of an element differed by 0.01 e in the median, and by about 0.3 e at most, in perchlorates, where our DFT code's match a calculation with all the electrons."}, "notes": ["Sites are numbered by element in the order of the structure's list, and are given only where an element's atoms differ by 0.05 e or more.", "A Bader charge is not an oxidation state: in a salt it's usually smaller, and in an alloy it also counts how the atoms share the space.", "Our own script averages the atoms' charges, and gives any maximum of the density on a bond between two like atoms of a non-metal or metalloid to those atoms.", "Electrons between the atoms, as in an electride, count as an atom's unless the density has a maximum there.", "The values leave out spin–orbit coupling."], "structure": {"cell": {"a": 3.773, "c": 9.616}, "sites": [["Ca", "1a", 0, 0, 0], ["Hf", "2d", "1/3", "2/3", 0.344], ["P", "1b", 0, 0, 0.5], ["P", "2d", "1/3", "2/3", 0.8085]], "relaxed_in": "r²SCAN", "starting_structure": "a calculated one from the Open Quantum Materials Database"}, "values": {"mean_charges_e": {"Ca": 1.41, "Hf": 1.89, "P": -1.73}, "charges_of_unlike_sites_e": {"P1": -1.79, "P2": -1.7}, "mean_basin_volumes_Å3": {"Ca": 13.0, "Hf": 13.3, "P": 26.3}}, "ground_state": {"method": "r²SCAN", "program": "our DFT code", "energy_above_hull_meV_per_atom": 0, "magnetic_order": "none"}, "run_times": {"this_property": ["Our DFT code, r²SCAN single point with Bader charges (6 atoms, 845 k-points): 11 s on 4 vCPUs (AMD EPYC)."]}}